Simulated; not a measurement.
{"title": "First ligand exchange, on hydroxylated monoclinic ZrO₂(001), with 7.5 bridging OH per nm²: ZnEt₂ binds at O–H and loses Et as C₂H₆", "sort": "first ligand exchange", "process": "Steps of this sort occur in a precursor's half-cycle of atomic layer deposition. These molecules and this surface are one of many combinations that were calculated for comparison, and need not be a working process.", "equation": "O–H* + ZnEt₂ → O–ZnEt* + C₂H₆", "notation": "A star marks what is bound to the surface. Et is ethyl.", "surface": "hydroxylated monoclinic ZrO₂(001), with 7.5 bridging OH per nm²", "molecules": ["ZnEt₂, diethylzinc (DEZ)", "C₂H₆, ethane"], "series": [{"series": "on several surfaces: ZnEt₂ binds at X–H and loses Et as C₂H₆", "what_changes": "the surface", "here": "hydroxylated monoclinic ZrO₂(001), with 7.5 bridging OH per nm²"}], "method": {"slab": "The slab was cut from the bulk crystal, with 4 trilayers, of which the lowest is held. Water was split on it, at places that were sought with the learned potential PET-MAD and ranked in r²SCAN+rVV10. Its back has the same ending, which is held too. The cell has r²SCAN+rVV10's own lattice constants. For this record DFT relaxed all but the 36 held atoms of the slab's 120 (Zr₃₂H₁₆O₇₂), in a periodic cell of 10.26 by 10.46 Å at 90° (1.07 nm²) that is 27.5 Å high. Any DFT that went into making the slab beforehand, as for its lattice constants, was done in our DFT code, another plane-wave PAW code.", "dft": "Plane-wave PAW DFT in VASP 6.6.1, with a cutoff of 500 eV, the Γ point alone, Gaussian smearing of 0.01 eV and a dipole correction. Each gas is one molecule in a box, at the same cutoff. The PAW datasets are VASP's C_GW_new, H_GW, O_GW_new, Zn_GW and Zr_sv_GW, whose projectors are applied in real space on slabs. Structures were converged on r²SCAN+rVV10's own forces, to 0.03 eV/Å unless a doubt says otherwise, by our optimiser, in which a learned potential only chooses the next point. Each energy is then a single point from a fresh start, with its total moment held at a whole number. Where a closed shell on a slab had orbitals that polarise easily, or a narrow gap, a start with opposed moments was tried too, and a triplet if that won, if the gap was narrow or, in r²SCAN+rVV10, if one atom had filled and empty levels close together. A molecule with a small gap was tried at other total moments. Other methods began from r²SCAN+rVV10's moments, and on a slab kept an open shell's total. The lowest state is given, and that search can miss a lower one. The values in HSE06-D3(BJ), rev-vdW-DF2 and RPBE are such single points on r²SCAN+rVV10's structures, and not those methods' own minima or saddles. RPBE has no dispersion term, so can put a state that dispersion binds, as it does a large adsorbed molecule, far too high. Short launches in RPBE start each run, seed its spins, and print the charges of r²SCAN+rVV10's orbitals, which they then hold still. Their energies and forces, of which VASP can warn, aren't used.", "search": "Paths were searched with the potential PET-MAD (PET-MAD-S 1.6, learned from r²SCAN without spin), with D3(BJ) added. From 28 choices of reacting atoms it relaxed 224 poses with the bonds half made, tried to climb from 32 of them to saddles, and drove the bonds from 20 other starts, and found 51 paths, repeats included. The choices were of these sorts: at an OH bonded to two Zr, with that group's own hydrogen; at an OH bonded to two Zr, with the proton of a neighbour, an OH bonded to two Zr; at an O atom bonded to two Zr, with the proton of a neighbour, an OH bonded to two Zr; at an OH bonded to two Zr, with that group's own hydrogen, from a start that also touches an OH bonded to two Zr; at an OH bonded to two Zr, with that group's own hydrogen, from a start that also touches an O atom bonded to two Zr. A second learned potential made 192 further searches for saddles and relaxed 200 poses of the adsorbed gas. The path that is given began as the second potential's proposal. 10 of the lowest paths were then tried in DFT. The record gives one that runs downhill from the gas if there is one, and otherwise the lowest, preferring those without side reactions. Each saddle has a negative curvature in DFT, and was followed down on both sides. A lower path, or another reaction altogether, may exist. Any barrier between the gas and the path's start wasn't searched for in DFT.", "zero_point_terms": "They are harmonic, from the vibrations of 18 atoms at and around the reacting bonds, with all the others held. Each is for r²SCAN+rVV10's own states, and needn't suit a method whose value is between others. None is given for a value whose free molecule isn't wholly among those atoms. DFT's are from central differences of 0.03 Å, which soften the turning of an X–H, so that a free H₂'s or HF's reads up to about 200i cm⁻¹. "}, "known_errors": ["This sort of step missed our check against measurements. Against 4 measured apparent activation energies, of silanes with silica's OH and of water with Al–CH₃, with zero-point terms added, r²SCAN+rVV10 was off by 0.27 eV on average (31% of their mean size), and too low in 2. On the same structures the error was 0.26 eV (30%) in HSE06-D3(BJ), 0.28 eV (33%) in rev-vdW-DF2, 0.48 eV (56%) in RPBE. Of 5 differences over 0.3 eV between those cases, r²SCAN+rVV10 had the right sign in 3, and was off by 0.45 eV (55%) on average. One reference was measured in supercritical CO₂, and one is our slope through two measured rates. No barrier of a metal precursor, or on a nitride, was checked. As a rough test of energies, one molecule's ligand exchanges in r²SCAN+rVV10 released this share of a whole cycle's measured heat, which includes the film's condensation: 72% for Al₂O₃. These checks, and any counts of repeated searches, are from calculations in our DFT code, another code. On our DFT code's structures for 81 cases, VASP's barriers and energies differed from that code's by a mean 0.016 eV in r²SCAN+rVV10 (1.4% of their mean size), by 0.009 eV or less in HSE06-D3(BJ) and RPBE (under 1%), and by 0.031 eV in rev-vdW-DF2 (3%). In the 38 quickest of 64 cases that were repeated whole, r²SCAN+rVV10's values differed by a median 0.013 eV (1%). But three of those searches ended with another path or site, and had values up to fourfold, or 1.5 eV, apart.", "In 97 random steps of this kind, searched with one potential, a second search with twice the tries found a path more than 0.1 eV lower, or one with no barrier, in 16, where barriers averaged 0.9 eV. Three slower ones hadn't ended, and neither search can find a mechanism that wasn't among its routes.", "In our DFT code, a finer k-mesh moved barriers and reaction energies by under 0.01 eV on average (under 1%), and by 0.17 eV at most.", "Energies are electronic ones, extrapolated to no smearing, with no zero-point, thermal or entropy terms and no spin–orbit coupling. They hold for this slab and coverage, and the slab's size wasn't varied for this case."], "reacting_bonds": {"site_and_mechanism": "at an OH bonded to two Zr, with that group's own hydrogen, from a start that also touches an OH bonded to two Zr", "bonds_to_form": ["H110–C130", "Zn121–O103"], "bonds_to_break": ["O103–H110", "Zn121–C130"], "pairs_that_the_search_drew_together": ["Zn121–O114"]}, "outcome": "One saddle was found on the path.", "values": [{"quantity": "barrier", "definition": "The energy of the saddle less that of the adsorbed complex. The path itself starts 0.08 eV above the latter, and no barrier between those two was calculated.", "eV": {"r²SCAN+rVV10": 0.54, "HSE06-D3(BJ)": 0.58, "rev-vdW-DF2": 0.52, "RPBE": 0.42}, "agreement": "The slab's 3 methods with dispersion span 0.06 eV, or 11% of r²SCAN+rVV10's value.", "zero_point_term_to_add_eV": {"r²SCAN+rVV10": -0.1}}, {"quantity": "saddle's energy from the gas", "definition": "The energy of the saddle less that of the reactants apart. It's negative where the saddle lies below the gas's level.", "eV": {"r²SCAN+rVV10": -0.63, "HSE06-D3(BJ)": -0.63, "rev-vdW-DF2": -0.31, "RPBE": 0.95}, "agreement": "The slab's 3 methods with dispersion agree on the sign, and span 0.32 eV, or 51% of r²SCAN+rVV10's value. RPBE, without dispersion, has the opposite sign to r²SCAN+rVV10."}, {"quantity": "reverse barrier", "definition": "The energy of the saddle less that of the path's end.", "eV": {"r²SCAN+rVV10": 1.63, "HSE06-D3(BJ)": 1.67, "rev-vdW-DF2": 1.65, "RPBE": 2.04}, "agreement": "The slab's 3 methods with dispersion span 0.04 eV, or 2% of r²SCAN+rVV10's value.", "zero_point_term_to_add_eV": {"r²SCAN+rVV10": -0.14}}, {"quantity": "largest rise", "definition": "Each method's own largest rise from one state to a later one, between the reactants and the products, among the states that it calculated. In r²SCAN+rVV10 it's from the adsorbed complex to the saddle.", "eV": {"r²SCAN+rVV10": 0.54, "HSE06-D3(BJ)": 0.58, "rev-vdW-DF2": 0.52, "RPBE": 0.95}, "agreement": "The slab's 3 methods with dispersion span 0.06 eV, or 11% of r²SCAN+rVV10's value.", "zero_point_term_to_add_eV": {"r²SCAN+rVV10": -0.1}}, {"quantity": "adsorption energy", "definition": "The energy of the adsorbed complex less that of the reactants apart. It's negative where the gas binds, before it reacts. Only places near the reacting sites were searched.", "eV": {"r²SCAN+rVV10": -1.17, "HSE06-D3(BJ)": -1.21, "rev-vdW-DF2": -0.84, "RPBE": 0.52}, "agreement": "The slab's 3 methods with dispersion agree on the sign, and span 0.37 eV, or 32% of r²SCAN+rVV10's value. RPBE, without dispersion, has the opposite sign to r²SCAN+rVV10."}, {"quantity": "reaction energy", "definition": "The energy of the products apart less that of the reactants apart. It's negative where the step releases energy. The surface after was relaxed from this path's end, and may not be in its lowest form.", "eV": {"r²SCAN+rVV10": -2.07, "HSE06-D3(BJ)": -2.09, "rev-vdW-DF2": -1.79, "RPBE": -1.28}, "agreement": "The slab's 3 methods with dispersion agree on the sign, and span 0.30 eV, or 14% of r²SCAN+rVV10's value. RPBE, without dispersion, has the same sign as r²SCAN+rVV10."}, {"quantity": "reaction energy to the lowest product found", "definition": "The same equation's energy, to the lowest product of a separate search over sites and conformers, which a learned potential proposed and DFT relaxed. No path to that product was calculated. This case's series take this value. Its route or site, before it relaxed: at an OH bonded to two Zr, with that group's own hydrogen. In it O103 is bonded to Zn121, Zr94 and Zr99; Zn121 is bonded to C123, O103, O114 and O105. It's the lower of the two in r²SCAN+rVV10, but in RPBE the product of the plain reaction energy lies lower.", "eV": {"r²SCAN+rVV10": -2.13, "HSE06-D3(BJ)": -2.14, "rev-vdW-DF2": -1.83, "RPBE": -1.24}, "agreement": "The slab's 3 methods with dispersion agree on the sign, and span 0.31 eV, or 15% of r²SCAN+rVV10's value. RPBE, without dispersion, has the same sign as r²SCAN+rVV10."}, {"quantity": "reaction energy before anything leaves", "definition": "The energy of the path's end less that of the reactants apart.", "eV": {"r²SCAN+rVV10": -2.26, "HSE06-D3(BJ)": -2.3, "rev-vdW-DF2": -1.96, "RPBE": -1.09}, "agreement": "The slab's 3 methods with dispersion agree on the sign, and span 0.34 eV, or 15% of r²SCAN+rVV10's value. RPBE, without dispersion, has the same sign as r²SCAN+rVV10."}, {"quantity": "desorption energy of what leaves", "definition": "The energy of the products apart less that of the path's end. It includes the surface's relaxation afterwards, and no barrier to it was searched for.", "eV": {"r²SCAN+rVV10": 0.19, "HSE06-D3(BJ)": 0.21, "rev-vdW-DF2": 0.17, "RPBE": -0.19}, "agreement": "The slab's 3 methods with dispersion agree on the sign, and span 0.04 eV, or 21% of r²SCAN+rVV10's value. RPBE, without dispersion, has the opposite sign to r²SCAN+rVV10.", "zero_point_term_to_add_eV": {"r²SCAN+rVV10": -0.03}}], "rate_constants": {"about": "log₁₀ of rates in s⁻¹ over one saddle at one site, by harmonic transition-state theory. Each takes its method's energies, and r²SCAN+rVV10's quantum vibrations of the atoms that the zero-point terms cover, with those under 50 cm⁻¹ raised to that. The spread is that of the methods with dispersion. It isn't the whole error, since tunnelling, other paths, anharmonic motion and the other atoms' entropy are left out. None is given where a barrier is too low for the theory, or from a molecule that the method binds by under 3kT. They haven't been checked against measurements, and aren't rates of growth or etching.", "tables": [{"of": "From the adsorbed complex over the saddle. The molecule can desorb instead, so this doesn't rank gases by how readily they react.", "rates": [{"celsius": 100, "log10_per_second": {"r²SCAN+rVV10": 6.5, "HSE06-D3(BJ)": 6.0, "rev-vdW-DF2": 6.8, "RPBE": null}, "spread_in_decades": 0.8}, {"celsius": 200, "log10_per_second": {"r²SCAN+rVV10": 7.8, "HSE06-D3(BJ)": 7.4, "rev-vdW-DF2": 8.0, "RPBE": null}, "spread_in_decades": 0.6}, {"celsius": 300, "log10_per_second": {"r²SCAN+rVV10": 8.6, "HSE06-D3(BJ)": 8.3, "rev-vdW-DF2": 8.8, "RPBE": null}, "spread_in_decades": 0.5}, {"celsius": 400, "log10_per_second": {"r²SCAN+rVV10": 9.2, "HSE06-D3(BJ)": 8.9, "rev-vdW-DF2": 9.3, "RPBE": null}, "spread_in_decades": 0.4}]}, {"of": "Backwards from the path's end over the saddle. The molecule can desorb instead, so this doesn't rank gases by how readily they react.", "rates": [{"celsius": 100, "log10_per_second": {"r²SCAN+rVV10": -8.8, "HSE06-D3(BJ)": -9.4, "rev-vdW-DF2": -9.0, "RPBE": null}, "spread_in_decades": 0.6}, {"celsius": 200, "log10_per_second": {"r²SCAN+rVV10": -4.6, "HSE06-D3(BJ)": -5.0, "rev-vdW-DF2": -4.7, "RPBE": null}, "spread_in_decades": 0.4}, {"celsius": 300, "log10_per_second": {"r²SCAN+rVV10": -1.8, "HSE06-D3(BJ)": -2.2, "rev-vdW-DF2": null, "RPBE": null}}, {"celsius": 400, "log10_per_second": {"r²SCAN+rVV10": null, "HSE06-D3(BJ)": -0.2, "rev-vdW-DF2": null, "RPBE": null}}]}]}, "notes": ["HSE06-D3(BJ)'s exact exchange is on VASP's coarser grid (PRECFOCK = Fast). "], "states": {"about": "All of these are r²SCAN+rVV10's, unless a key names another method. An atom's number is its place in the cell, and a bonded neighbour is any atom within about 1.3 times the sum of the covalent radii, which at a saddle can be a mere contact. Energies count from the surface before the step, with any arriving gas far away. An imaginary wavenumber is from DFT's curvature along a direction that the optimiser's model gave, so its size is roughly a lower limit. Stiff vibrations are the harmonic ones above 1300 cm⁻¹, of the atoms around the reacting bonds alone. A slab's gap and edges are those of the whole thin slab at its k-points, surface states and underside included, so they aren't the material's own. Where a molecule has no bound empty level, its LUMO is a state of its box. The dipole is the whole cell's, and is positive where its positive end is on top. Bader's charges are from VASP's smooth valence density, in basins that critic2 found, and in tests lay up to 0.23 e from those of our DFT code (about 6% of Si's, and 10% of H's). ", "in_order": [{"state": "the surface before the step", "is": "a minimum", "lengths_Å": {"O103–H110": 0.98}, "stiff_vibrations_per_cm": [3540, 3810], "bonded_neighbours_Å": {"O103": "H110 0.98, Zr99 2.17, Zr94 2.20", "H110": "O103 0.98", "O114": "H117 0.96, Zr97 2.16, Zr94 2.22"}, "bader_charges_e": {"O103": -1.35, "H110": 0.65, "O114": -1.33}, "gap_eV": {"r²SCAN+rVV10": 4.39, "HSE06-D3(BJ)": 5.52}, "band_edges_from_the_vacuum_eV": {"r²SCAN+rVV10": {"highest_filled": -7.1, "lowest_empty": -2.7}, "HSE06-D3(BJ)": {"highest_filled": -7.86, "lowest_empty": -2.34}}, "dipole_e_Å": -0.02}, {"state": "the arriving gas", "is": "a molecule of ZnC₄H₁₀", "lengths_Å": {"Zn121–C130": 1.93}, "bonded_neighbours_Å": {"Zn121": "C123 1.93, C130 1.93", "C130": "H135 1.10, H134 1.10, C129 1.53, Zn121 1.93"}, "bader_charges_e": {"Zn121": 0.74, "C130": -0.28}, "homo_lumo_gap_eV": {"r²SCAN+rVV10": 5.14, "HSE06-D3(BJ)": 5.56}}, {"state": "the adsorbed complex", "is": "a minimum off the path, the lowest that was found with the gas whole, which may lie at another site", "energy_eV": -1.17, "lengths_Å": {"Zn121–C130": 1.96, "Zn121–O106": 2.17, "Zn121–Zr100": 3.16}, "bonded_neighbours_Å": {"Zr100": "O106 2.00, O90 2.05, O87 2.08, O104 2.16, O115 2.19, O84 2.23", "O106": "Zr100 2.00, Zr96 2.02, Zn121 2.17", "Zn121": "C130 1.96, C123 1.98, O106 2.17", "C130": "H134 1.10, H135 1.10, C129 1.53, Zn121 1.96"}, "bader_charges_e": {"Zr100": 2.64, "O106": -1.27, "Zn121": 0.86, "C130": -0.31, "sum over the atoms from the gas": -0.02}, "gap_eV": {"r²SCAN+rVV10": 2.86, "HSE06-D3(BJ)": 3.72}, "dipole_e_Å": -0.09, "other_bonds_since_the_reactants": "O106–Zn121 formed"}, {"state": "the path's start", "is": "a minimum", "energy_eV": -1.09, "lengths_Å": {"H110–C130": 2.85, "Zn121–O103": 3.89, "O103–H110": 0.97, "Zn121–C130": 1.96, "Zn121–O114": 3.65}, "other_bonds_since_the_reactants": "O105–Zn121 formed"}, {"state": "the saddle", "is": "a saddle", "energy_eV": -0.63, "lengths_Å": {"H110–C130": 1.44, "Zn121–O103": 3.03, "O103–H110": 1.23, "Zn121–C130": 2.13, "Zn121–O114": 2.16}, "angles_deg": {"O103–H110–C130": 155, "Zn121–C130–H110": 67, "H110–O103–Zn121": 30, "C130–Zn121–O103": 58}, "imaginary_wavenumber_per_cm": 1118, "bonded_neighbours_Å": {"O103": "H110 1.23, Zr94 2.06, Zr99 2.12", "H110": "O103 1.23", "O114": "H117 0.96, Zn121 2.16, Zr97 2.20, Zr94 2.35", "Zn121": "C123 1.97, C130 2.13, O105 2.08, O114 2.16", "C130": "H134 1.10, H135 1.10, C129 1.53, Zn121 2.13"}, "bader_charges_e": {"O103": -1.29, "H110": 0.44, "O114": -1.32, "Zn121": 1.0, "C130": -0.32}, "gap_eV": {"r²SCAN+rVV10": 2.96, "HSE06-D3(BJ)": 3.86}, "dipole_e_Å": 0.02, "other_bonds_since_the_reactants": "O105–Zn121 formed"}, {"state": "the path's end", "is": "a minimum", "energy_eV": -2.26, "lengths_Å": {"H110–C130": 1.1, "Zn121–O103": 1.97, "O103–H110": 4.37, "Zn121–C130": 4.44, "Zn121–O114": 2.12}, "bonded_neighbours_Å": {"O103": "Zn121 1.97, Zr94 2.08, Zr99 2.10", "H110": "C130 1.10", "O114": "H117 0.96, Zn121 2.12, Zr97 2.19, Zr94 2.33", "Zn121": "C123 1.94, O103 1.97, O105 2.12, O114 2.12", "C130": "H134 1.09, H135 1.09, H110 1.10, C129 1.52"}, "bader_charges_e": {"O103": -1.32, "H110": -0.08, "O114": -1.35, "Zn121": 1.02, "C130": 0.16}, "gap_eV": {"r²SCAN+rVV10": 3.15, "HSE06-D3(BJ)": 4.02}, "dipole_e_Å": -0.1, "other_bonds_since_the_reactants": "O105–Zn121 formed"}, {"state": "the surface after the step", "is": "a minimum", "lengths_Å": {"Zn121–O103": 2.0, "Zn121–O114": 2.09}, "stiff_vibrations_per_cm": [1446, 3006, 3044, 3776], "bonded_neighbours_Å": {"O103": "Zn121 2.00, Zr94 2.06, Zr99 2.09", "O114": "H117 0.96, Zn121 2.09, Zr97 2.21, Zr94 2.36", "Zn121": "C123 1.95, O103 2.00, O105 2.08, O114 2.09"}, "bader_charges_e": {"O103": -1.32, "O114": -1.37, "Zn121": 1.03}, "gap_eV": {"r²SCAN+rVV10": 3.14, "HSE06-D3(BJ)": 4.03}, "band_edges_from_the_vacuum_eV": {"r²SCAN+rVV10": {"highest_filled": -5.93, "lowest_empty": -2.79}, "HSE06-D3(BJ)": {"highest_filled": -6.49, "lowest_empty": -2.45}}, "dipole_e_Å": -0.07, "other_bonds_since_the_reactants": "O105–Zn121 formed"}, {"state": "the leaving gas", "is": "a molecule of C₂H₆", "lengths_Å": {"H110–C130": 1.09}, "bonded_neighbours_Å": {"H110": "C130 1.09", "C130": "H134 1.09, H135 1.09, H110 1.09, C129 1.52"}, "bader_charges_e": {"H110": -0.05, "C130": 0.11}, "homo_lumo_gap_eV": {"r²SCAN+rVV10": 8.31, "HSE06-D3(BJ)": 8.73}}]}, "structures": {"about": "Positions in Å of the reacting groups and the atoms that hold them, with the vacuum along +z. The slab is periodic in its plane, so two bonded atoms may be printed a cell apart. The minima and saddles are r²SCAN+rVV10's.", "the path's start": "Zr94 1.72 2.79 15.62; Zr97 3.81 5.46 15.89; Zr99 -1.34 5.46 15.88; O103 0.50 4.41 16.41; O105 2.43 6.55 16.82; H110 1.09 4.97 16.94; O114 2.93 3.91 17.13; H117 3.47 3.24 17.57; Zn121 1.98 6.91 18.99; C122 4.89 6.48 18.87; C123 3.78 7.13 19.70; H124 5.90 6.61 19.28; H125 4.72 5.40 18.76; H126 4.94 6.91 17.86; H127 4.00 8.20 19.83; H128 3.80 6.71 20.71; C129 -0.52 5.46 19.59; C130 0.02 6.72 18.92; H131 -0.29 5.47 20.66; H132 -1.60 5.35 19.48; H133 -0.05 4.55 19.19; H134 -0.28 6.76 17.86; H135 -0.45 7.61 19.37", "the saddle": "Zr94 1.64 2.87 15.66; Zr97 3.84 5.47 15.84; Zr99 -1.28 5.42 15.87; O103 0.45 4.35 16.45; O105 2.49 6.58 16.83; H110 0.62 4.72 17.62; O114 2.95 4.02 17.24; H117 3.52 3.32 17.59; Zn121 2.24 5.53 18.60; C122 5.01 6.23 19.16; C123 3.64 6.17 19.83; H124 5.77 6.74 19.76; H125 5.40 5.23 18.95; H126 4.99 6.77 18.20; H127 3.34 7.17 20.17; H128 3.69 5.56 20.74; C129 0.11 3.45 19.45; C130 0.24 4.91 19.00; H131 1.00 3.13 20.00; H132 -0.76 3.28 20.10; H133 0.02 2.77 18.59; H134 -0.73 5.30 18.67; H135 0.46 5.53 19.88", "the path's end": "Zr94 1.64 2.84 15.64; Zr97 3.84 5.46 15.84; Zr99 -1.26 5.40 15.88; O103 0.48 4.37 16.46; O105 2.49 6.55 16.82; H110 -1.18 7.33 19.21; O114 2.97 3.97 17.19; H117 3.48 3.29 17.64; Zn121 1.42 5.16 18.00; C122 2.83 6.22 20.22; C123 1.46 5.64 19.88; H124 2.92 6.48 21.28; H125 3.64 5.53 19.99; H126 3.02 7.14 19.65; H127 0.67 6.36 20.13; H128 1.26 4.75 20.49; C129 -2.38 5.79 20.14; C130 -1.99 7.25 19.94; H131 -1.52 5.20 20.49; H132 -3.17 5.69 20.89; H133 -2.73 5.34 19.21; H134 -2.84 7.84 19.57; H135 -1.64 7.71 20.87"}, "run_times": ["search for the step's paths with the learned potential PET-MAD and D3(BJ) (135 atoms): 3,593 s on 16 vCPUs (AMD EPYC).", "first guesses at the step's saddles with the learned potential PET-MAD and D3(BJ) (135 atoms): 411 s on 16 vCPUs (Intel Xeon).", "searches for saddles and their ends with a learned potential, and not DFT, 3 runs (135 atoms): 44 to 194 s each on one shared H100.", "turning groups about their bonds, with no energies: 4 s on 4 vCPUs (Intel Xeon).", "relaxations with a learned potential, and not DFT, 2 runs (127 to 135 atoms): 43 to 58 s each on one shared H100.", "checks of the proposed structures with the learned potential PET-MAD and D3(BJ), 2 runs (135 atoms): 46 to 201 s each on 8 vCPUs (Intel Xeon).", "r²SCAN+rVV10 relaxation in VASP, with the learned potential PET-MAD choosing the steps, 10 runs (120 to 135 atoms): 447 to 2,191 s each on 32 vCPUs (AMD EPYC).", "r²SCAN+rVV10 single point in VASP, after a rough start in RPBE, 13 runs (120 to 135 atoms): 270 to 453 s each on 32 vCPUs (AMD EPYC, Intel Xeon).", "r²SCAN+rVV10 relaxation of a molecule in VASP, with the learned potential PET-MAD choosing the steps, 5 runs (8 to 15 atoms): 101 to 7,446 s each on 8 vCPUs (AMD EPYC).", "r²SCAN+rVV10 single point of a molecule in VASP, after a rough start in RPBE, 3 runs (8 to 15 atoms): 131 to 295 s each on 8 vCPUs (AMD EPYC, Intel Xeon).", "r²SCAN+rVV10 search for saddles and their ends in VASP, with the learned potential PET-MAD choosing the steps (135 atoms): 13,911 s on 32 vCPUs (Intel Xeon).", "search for the lowest product with the learned potential PET-MAD and D3(BJ) (135 atoms): 759 s on 16 vCPUs (AMD EPYC).", "rev-vdW-DF2 single point in VASP, after a rough start in RPBE, 6 runs (120 to 135 atoms): 212 to 468 s each on 16 vCPUs (AMD EPYC).", "RPBE single point in VASP, after a rough start in RPBE, 6 runs (120 to 135 atoms): 253 to 309 s each on 16 vCPUs (AMD EPYC, Intel Xeon).", "HSE06-D3(BJ) single point in VASP, after a rough start in RPBE, 6 runs (120 to 135 atoms): 733 to 1,198 s each on 32 vCPUs (AMD EPYC, Intel Xeon).", "rev-vdW-DF2 single point of a molecule in VASP, after a rough start in RPBE, 2 runs (8 to 15 atoms): 39 to 184 s each on 8 vCPUs (AMD EPYC).", "RPBE single point of a molecule in VASP, after a rough start in RPBE, 2 runs (8 to 15 atoms): 24 to 129 s each on 8 vCPUs (AMD EPYC).", "HSE06-D3(BJ) single point of a molecule in VASP, after a rough start in RPBE, 2 runs (8 to 15 atoms): 32 to 168 s each on 8 vCPUs (AMD EPYC).", "r²SCAN+rVV10 force constants by finite differences in VASP, 5 runs (120 to 135 atoms): 3,917 to 14,904 s each on 32 vCPUs (AMD EPYC, Intel Xeon).", "r²SCAN+rVV10 force constants by finite differences in VASP, 2 runs (8 to 15 atoms): 1,139 to 8,882 s each on 8 vCPUs (AMD EPYC)."]}